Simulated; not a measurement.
{"series": "Capture at the levels of Cu_i in monoclinic HfO₂", "what_changes": "the charge", "about": "These values are gathered from the members' own records, and the series may have further members that aren't given here. A pair of members is compared in the methods that have both. The methods disagree on it if two put it in opposite orders, each by more than any stated margin, and it's otherwise too close to tell if one is within that margin. Signs are counted likewise. A percentage is null where the mean size is within the margin. Agreement between methods doesn't show that they're right.", "quantities": [{"quantity": "the level above the valence band, in eV", "methods_and_checks": ["DFT, in supercells of 120 to 224 sites, with the screened hybrid HSE06, r²SCAN with 1/ε∞ of exact exchange (DD-r²SCAN), the middle-range hybrid HISS and plain r²SCAN. Each has its own band edges and its own curves, along the line between the two charges' minima. A small v is a vacancy. HSE06's levels passed their lab check, missing 55 measured ones, mostly in Si, Ge and GaN, by 0.13 eV on average (10% of the gap), while HISS's and r²SCAN's failed it. HSE06's differences within a host missed by 0.14 eV, nearly their own mean size, its only three in oxides were about 0.4 eV too shallow, and no gate oxide or silicon nitride was checked."], "members": [{"member": "(+3/+2)", "HSE06": 0.59, "DD-r²SCAN": 0.89, "HISS": 0.86, "r²SCAN": 0.28}, {"member": "(+2/+1)", "note": "Its own record has further notes.", "HSE06": 2.44, "DD-r²SCAN": 3.05, "HISS": 2.99, "r²SCAN": 1.69}, {"member": "(+1/0)", "note": "0 is never the stable charge.", "HSE06": 5.01, "DD-r²SCAN": 5.53, "HISS": 5.77, "r²SCAN": 4.15}, {"member": "(0/-1)", "note": "0 is never the stable charge.", "HSE06": 4.72, "DD-r²SCAN": 5.26, "HISS": 5.47, "r²SCAN": 3.88}], "agreement": {"margin": 0.03, "all methods": {"on_each_member's_sign": {"agree": 4, "disagree": 0}, "on_each_pair's_order": {"agree": 6, "disagree": 0}}, "DD-r²SCAN against HSE06": {"on_each_member's_sign": {"agree": 4, "disagree": 0}, "on_each_pair's_order": {"agree": 6, "disagree": 0}, "mean_difference": 0.493, "mean_absolute_difference_as_percent_of_the_mean_size": 15.4, "mean_absolute_difference_in_changes_between_members_as_percent_of_their_mean_size": 6.1}, "HISS against HSE06": {"on_each_member's_sign": {"agree": 4, "disagree": 0}, "on_each_pair's_order": {"agree": 6, "disagree": 0}, "mean_difference": 0.583, "mean_absolute_difference_as_percent_of_the_mean_size": 18.3, "mean_absolute_difference_in_changes_between_members_as_percent_of_their_mean_size": 10.7}, "r²SCAN against HSE06": {"on_each_member's_sign": {"agree": 4, "disagree": 0}, "on_each_pair's_order": {"agree": 6, "disagree": 0}, "mean_difference": -0.69, "mean_absolute_difference_as_percent_of_the_mean_size": 21.6, "mean_absolute_difference_in_changes_between_members_as_percent_of_their_mean_size": 11.2}}}, {"quantity": "the mean of the two charges' relaxation energies, in eV", "methods_and_checks": ["DFT, in supercells of 120 to 224 sites, with the screened hybrid HSE06, r²SCAN with 1/ε∞ of exact exchange (DD-r²SCAN), the middle-range hybrid HISS and plain r²SCAN. Each has its own band edges and its own curves, along the line between the two charges' minima. A small v is a vacancy. These missed their lab check: 20 in HSE06, mostly in GaN, were too large by 0.17 eV on average (53% of their mean), as an offset and not a factor, though changes within a host were good to 28%."], "members": [{"member": "(+3/+2)", "HSE06": 1.05, "DD-r²SCAN": 1.1, "HISS": 1.18, "r²SCAN": 0.86}, {"member": "(+2/+1)", "note": "Its own record has further notes.", "HSE06": 1.69, "DD-r²SCAN": 1.74, "HISS": 1.81, "r²SCAN": 1.53}, {"member": "(+1/0)", "note": "0 is never the stable charge. HSE06's, DD-r²SCAN's, HISS's and r²SCAN's rest on an extended curve.", "HSE06": 1.12, "DD-r²SCAN": 1.2, "HISS": 1.25, "r²SCAN": 1.06}, {"member": "(0/-1)", "note": "0 is never the stable charge.", "HSE06": 0.97, "DD-r²SCAN": 1.01, "HISS": 1.05, "r²SCAN": 0.9}], "agreement": {"margin": 0.03, "all methods": {"on_each_member's_sign": {"agree": 4, "disagree": 0}, "on_each_pair's_order": {"agree": 5}}, "DD-r²SCAN against HSE06": {"on_each_member's_sign": {"agree": 4, "disagree": 0}, "on_each_pair's_order": {"agree": 6, "disagree": 0}, "mean_difference": 0.055, "mean_absolute_difference_as_percent_of_the_mean_size": 4.6, "mean_absolute_difference_in_changes_between_members_as_percent_of_their_mean_size": 5.4}, "HISS against HSE06": {"on_each_member's_sign": {"agree": 4, "disagree": 0}, "on_each_pair's_order": {"agree": 6, "disagree": 0}, "mean_difference": 0.115, "mean_absolute_difference_as_percent_of_the_mean_size": 9.5, "mean_absolute_difference_in_changes_between_members_as_percent_of_their_mean_size": 7.2}, "r²SCAN against HSE06": {"on_each_member's_sign": {"agree": 4, "disagree": 0}, "on_each_pair's_order": {"agree": 5}, "mean_difference": -0.12, "mean_absolute_difference_as_percent_of_the_mean_size": 9.9, "mean_absolute_difference_in_changes_between_members_as_percent_of_their_mean_size": 21.5}}}, {"quantity": "the classical barrier to capturing an electron, in eV, where the level is in the gap and the curves give one under 2.5", "methods_and_checks": ["DFT, in supercells of 120 to 224 sites, with the screened hybrid HSE06, r²SCAN with 1/ε∞ of exact exchange (DD-r²SCAN), the middle-range hybrid HISS and plain r²SCAN. Each has its own band edges and its own curves, along the line between the two charges' minima. A small v is a vacancy. These missed their lab check: half of 16 in HSE06 were 0.12 to 2.3 eV where the measured activation energy is under 0.09, so a high one doesn't show that the real capture is slow."], "members": [{"member": "(+3/+2)", "note": "HSE06's is over 2.5."}, {"member": "(+2/+1)", "note": "Its own record has further notes."}, {"member": "(+1/0)", "note": "0 is never the stable charge. HSE06's, DD-r²SCAN's, HISS's and r²SCAN's rest on an extended curve.", "HSE06": 0.02, "DD-r²SCAN": 0.0, "HISS": 0.03, "r²SCAN": 0.08}, {"member": "(0/-1)", "note": "0 is never the stable charge. HSE06's rests on an extended curve.", "HSE06": 0.0, "DD-r²SCAN": 0.04, "HISS": 0.0, "r²SCAN": 0.01}]}, {"quantity": "the classical barrier to capturing a hole, in eV, where the level is in the gap and the curves give one under 2.5", "methods_and_checks": ["DFT, in supercells of 120 to 224 sites, with the screened hybrid HSE06, r²SCAN with 1/ε∞ of exact exchange (DD-r²SCAN), the middle-range hybrid HISS and plain r²SCAN. Each has its own band edges and its own curves, along the line between the two charges' minima. A small v is a vacancy. These missed their lab check: half of 16 in HSE06 were 0.12 to 2.3 eV where the measured activation energy is under 0.09, so a high one doesn't show that the real capture is slow."], "members": [{"member": "(+3/+2)", "HSE06": 0.05, "DD-r²SCAN": 0.01, "HISS": 0.02, "r²SCAN": 0.09}, {"member": "(+2/+1)", "note": "Its own record has further notes.", "r²SCAN": 0.0}, {"member": "(+1/0)", "note": "0 is never the stable charge. HSE06's is over 2.5."}, {"member": "(0/-1)", "note": "0 is never the stable charge. HSE06's is over 2.5."}]}]}